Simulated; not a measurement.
{"formula": "RaYF5", "space_group": "C2/c", "property": "band gap", "method": {"name": "HSE06, without phonons or spin–orbit coupling, but for the values that name the coupling", "program": "dft"}, "notes": ["The change that spin–orbit coupling makes to the gap is from HSE06 made self-consistent with it.", "The remaining notes are on the crystal's structure and ground state.", "Nearly all the compounds of Ra from which the hull is built are copies of like elements' compounds, so a missing competing phase is likelier than usual."], "structure": {"cell": {"a": 4.498, "b": 16.413, "c": 5.966, "beta": 92.36}, "sites": [["Ra", "4e", 0, 0.1709, 0.25], ["Y", "4e", 0, 0.4275, 0.25], ["F", "4e", 0, 0.885, 0.25], ["F", "8f", 0.0123, 0.3192, 0.0167], ["F", "8f", 0.2232, 0.4672, 0.5888]], "relaxed_in": "r²SCAN", "starting_structure": "a guess, made by putting other elements into another crystal's structure, with its cell estimated from like compounds, by learned potentials and a fit to DFT's volumes"}, "values": {"band_gap_eV": 9.14, "gap_type": "direct", "valence_top_at": "Γ", "conduction_bottom_at": "Γ", "least_direct_gap_eV": 9.14, "band_gap_with_spin_orbit_eV": 9.04, "gap_type_with_spin_orbit": "indirect, but nearly direct", "least_direct_gap_with_spin_orbit_eV": 9.06}, "ground_state": {"method": "r²SCAN", "program": "dft", "energy_above_hull_meV_per_atom": 7, "band_gap_eV": 7.82, "band_gap_with_spin_orbit_eV": 7.78, "magnetic_order": "none"}, "notes_on_the_results": {"on_the_method": {"known_error": "In our tests on 19 halides to which it gave over 6 eV, HSE06 was 2 eV narrower than the measured gap on average."}}, "run_times": {"this_property": ["HSE06 single point with band energies (14 atoms, 36 k-points, bands at 4 k-points): 14 s on 16 vCPUs (AMD EPYC).", "HSE06 single point (14 atoms, 36 k-points): 17 s on 16 vCPUs (Intel Xeon).", "HSE06+SOC single point (14 atoms, 36 k-points): 5.3 min on 32 vCPUs (Intel Xeon).", "Together these used 3.0 vCPU-hours."]}}